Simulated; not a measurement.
{"formula": "CoC2N4H2", "space_group": "Pnnm", "property": "dielectric response", "method": {"name": "r²SCAN finite displacements for the vibrations and the Born charges, by forces and Berry phases, and HSE06 perturbation theory for the electronic permittivity, at 0 K, in its magnetic order", "program": "dft", "known_error": "In our tests of this method on magnetic insulators in which HSE06 gave a value, most of them with a U, the electronic permittivity was typically 5% from the measured one (12 crystals, whose mean errors reached 10%), and the static one typically 7% (15, many measured at room temperature, whose mean errors reached 21%), but no tested crystal was molecular or hydrogen-bonded."}, "notes": ["Perturbation theory here doesn't take r²SCAN with spin, so the electronic permittivity is HSE06's, on the same structure.", "Harmonic stretches of bonds to H lie several per cent above the real ones.", "Any group that turns in the real crystal, and would add to the static permittivity, is held here in one orientation.", "The indices and the reflectance, at normal incidence, hold well below the gap and above the vibrations, and the polarisability is by Clausius and Mossotti's relation. A single permittivity is a mean over directions, and the single index and the reflectance follow from the mean electronic permittivity. The principal indices are listed lowest first, and the birefringence is their spread.", "Tensors have x along a and y in the plane of a and b, and a Born tensor is that of the atom at its site's listed position, with a row for each direction of the field. An element's sites are numbered in the structure's order.", "The listed frequencies are harmonic, at Γ and transverse, with each degenerate set given once. Stability away from Γ wasn't calculated.", "The remaining notes are on the crystal's structure and ground state.", "r²SCAN can choose the wrong magnetic order, or give one to a crystal that really has none."], "caution": "Some of these results are doubtful; see the notes after them.", "values": {"static_permittivity": 5.63, "electronic_permittivity": 3.27, "ionic_permittivity": 2.36, "refractive_index": 1.81, "principal_refractive_indices": [1.631, 1.792, 1.987], "birefringence": 0.356, "reflectance_below_the_gap": 0.083, "electronic_polarisability_Å3_per_formula_unit": 9.53, "static_permittivity_tensor": [[5.09, 0, 0], [0, 5.0, 0], [0, 0, 6.81]], "electronic_permittivity_tensor": [[3.21, 0, 0], [0, 3.95, 0], [0, 0, 2.66]], "born_charges_e": [{"site": "Co", "mean": 2.05, "tensor": [[2.22, 0.3, 0], [-0.54, 1.48, 0], [0, 0, 2.44]]}, {"site": "C", "mean": 1.06, "tensor": [[0.95, 1.44, 0], [1.31, 2.12, 0], [0, 0, 0.09]]}, {"site": "N1", "mean": -0.97, "tensor": [[-0.95, -0.68, 0], [-0.31, -1.49, 0], [0, 0, -0.47]]}, {"site": "N2", "mean": -1.5, "tensor": [[-1.42, -0.67, 0], [-1.27, -1.85, 0], [0, 0, -1.23]]}, {"site": "H", "mean": 0.39, "tensor": [[0.31, -0.18, 0], [0.04, 0.48, 0], [0, 0, 0.39]]}], "infrared_active_frequencies_cm-1": [137, 166, 185, 207, 252, 260, 285, 306, 329, 339, 537, 588, 593, 641, 1177, 1181, 1203, 1204, 2247, 2271, 3450, 3455], "permittivity_that_each_adds": [0.0, 0.27, 0.99, 0.01, 0.18, 0.22, 0.01, 0.06, 0.05, 0.13, 0.17, 0.0, 0.02, 0.05, 0.07, 0.0, 0.0, 0.03, 0.05, 0.03, 0.01, 0.0], "other_optical_frequencies_cm-1": [56, 138, 149, 168, 170, 189, 190, 200, 227, 249, 255, 321, 359, 515, 519, 531, 560, 569, 613, 614, 625, 1183, 1197, 1215, 1224, 2235, 2274, 3450, 3450], "highest_polar_longitudinal_frequency_cm-1": 3459}, "structure": {"cell": {"a": 6.581, "b": 8.629, "c": 3.261}, "sites": [["Co", "2a", 0, 0, 0], ["C", "4g", 0.1692, 0.3457, 0], ["N", "4g", 0.0766, 0.2299, 0], ["N", "4g", 0.2823, 0.469, 0], ["H", "4g", 0.1994, 0.5688, 0]], "relaxed_in": "r²SCAN", "starting_structure": "a calculated one from the Materials Project"}, "ground_state": {"method": "r²SCAN", "program": "dft", "energy_above_hull_meV_per_atom": 173, "magnetic_order": "ferromagnetic"}, "notes_on_the_results": {"notes": ["Of the 2.36 that the ions add to the mean permittivity, 0.99 comes from the vibration at 185 cm⁻¹ (kinetic energy 54% Co, 33% N and 13% C), 0.27 from that at 166 cm⁻¹ (57% Co and 35% N) and 0.22 from that at 260 cm⁻¹ (70% Co and 23% N). The polar vibrations' mean frequency, weighted by what each adds and taken over inverse squares, is 221 cm⁻¹.", "The lowest optical vibration's kinetic energy is 59% Co and 39% N, and the highest one's 93% H.", "Where the gap without exact exchange is narrow or closed, as it is here, HSE06's electronic permittivity can be far off.", "The structure's symmetry forbids piezoelectricity.", "For comparison, the crystal was relaxed again and calculated wholly in PBEsol, with a U of 3.32 eV on Co. Its volume there is 0.4% smaller. Its gap on the k-mesh is then 1.63 eV. That gives a mean electronic permittivity of 3.76 and a static one of 6.16, with the lowest vibration at 56 cm⁻¹. That relaxation, and any run in PBEsol with phonons or Berry phases, count in this record's times, but not in its values.", "The remaining notes are on the crystal's structure and ground state.", "Without a U, the gap in r²SCAN of a compound with moments on an open d shell can be several times too narrow."]}, "run_times": {"this_property": ["r²SCAN finite-difference Γ-point phonons with their ground state (18 atoms, 120 k-points, spin-polarised): 2.3 min on 16 vCPUs (AMD EPYC).", "r²SCAN single point with Berry-phase polarisation, 19 runs (18 atoms, 360 k-points, spin-polarised): 10 to 89 s each on 16 vCPUs, summing to 12 min.", "HSE06 single point (18 atoms, 48 k-points, spin-polarised): 30 s on 16 vCPUs (Intel Xeon).", "HSE06 DFPT permittivity and Born charges with their ground state (18 atoms, 48 k-points, further k-points of its own for the field's response, spin-polarised): 1.7 min on 32 vCPUs (AMD EPYC).", "PBEsol+U single point, 5 runs (18 atoms, spin-polarised): from 5 s (36 k-points, light settings) to 17 s (60 k-points) on 4 vCPUs (Intel Xeon), summing to 48 s.", "PBEsol+U search for the lowest filling of the orbitals, 2 runs (18 atoms, 20 k-points, spin-polarised, light settings): 6 to 33 s each on 4 vCPUs (Intel Xeon).", "PBEsol+U relaxation (18 atoms, 60 k-points, spin-polarised, 8 steps): 11 s on 16 vCPUs (AMD EPYC).", "PBEsol+U single point with band energies, 2 runs (18 atoms, 192 k-points, spin-polarised): 7 s (bands at 85 k-points) and 8 s (bands at 17 k-points) on 16 vCPUs (AMD EPYC).", "PBEsol+U single point with band energies (18 atoms, 192 k-points, bands at 8 k-points, spin-polarised): 13 s on 4 vCPUs (Intel Xeon).", "PBEsol+U DFPT Γ-point phonons, permittivity and Born charges with their ground state (18 atoms, 72 k-points, 96-point k-mesh for the field's response in a reduced basis, 240-point k-mesh for the sum of the electric susceptibility, spin-polarised): 3.4 min on 16 vCPUs (AMD EPYC).", "Together these used 5.9 vCPU-hours."]}}